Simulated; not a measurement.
{"formula": "Li3Bi7S12", "space_group": "C2/m", "property": "electric field gradients and quadrupole couplings", "method": {"name": "r²SCAN", "program": "dft", "known_error": "In our tests on 74 crystals, 83 quadrupole couplings of various elements lay typically 10% from the measured ones, and within 25% four times in five, though small ones can be far off."}, "notes": ["The gradients are for atoms at rest. Vzz is the tensor's principal value of largest size. A coupling is the size of eQVzz/h, for the isotope's tabulated quadrupole moment Q (Stone, IAEA, INDC(NDS)-0833, 2021, and for Bi arXiv:2503.19488). A site's number counts its element's sites in the structure's order. The gradients are calculated with harder PAW data than usual, which can change the gradients at elements other than Bi by about a tenth.", "Spin–orbit coupling is left out, which can move the gradients at and beside Bi. In our tests it moved some heavy elements' by next to nothing, and Bi's in Bi₂Se₃ by over half.", "The remaining notes are on the crystal's structure and ground state.", "Without spin–orbit coupling, the gap in r²SCAN of a compound of Pb, Bi or Po can be far wider than the real one, as it is in PbTe and Bi₂Te₃.", "With spin–orbit coupling a gap in r²SCAN is usually too narrow, so it needn't be nearer the real one than the gap without."], "caution": "Some of these results are doubtful; see the notes after them.", "structure": {"cell": {"a": 13.078, "b": 4, "c": 20.615, "beta": 102.74}, "sites": [["Li", "2a", 0, 0, 0], ["Li", "4i", 0.2968, 0, 0.5837], ["Bi", "2c", 0, 0, 0.5], ["Bi", "4i", 0.0863, 0, 0.2334], ["Bi", "4i", 0.24, 0, 0.9122], ["Bi", "4i", 0.3921, 0, 0.3303], ["S", "4i", 0.0471, 0, 0.3736], ["S", "4i", 0.1246, 0, 0.1125], ["S", "4i", 0.2589, 0, 0.7047], ["S", "4i", 0.3461, 0, 0.46], ["S", "4i", 0.3666, 0, 0.0275], ["S", "4i", 0.4408, 0, 0.2046]], "relaxed_in": "r²SCAN", "starting_structure": "a guess, made by putting other elements into another crystal's structure, and relaxing or resizing it with learned potentials"}, "values": {"sites": {"Li1": {"Vzz_1e21_V_per_m2": -0.093, "asymmetry": 0.29, "isotope": "7Li", "quadrupole_coupling_size_MHz": 0.09, "highest_NQR_line_MHz": 0.045}, "Li2": {"Vzz_1e21_V_per_m2": -0.056, "asymmetry": 0.32, "isotope": "7Li", "quadrupole_coupling_size_MHz": 0.054, "highest_NQR_line_MHz": 0.028}, "Bi1": {"Vzz_1e21_V_per_m2": 4.35, "asymmetry": 0.25, "Vzz_axis": "at 57° to its shortest bond (to S)", "isotope": "209Bi", "quadrupole_coupling_size_MHz": 44.4, "highest_NQR_line_MHz": 7.37}, "Bi2": {"Vzz_1e21_V_per_m2": -6.85, "asymmetry": 0.06, "Vzz_axis": "along c (towards a neighbouring S)", "isotope": "209Bi", "quadrupole_coupling_size_MHz": 69.9, "highest_NQR_line_MHz": 11.6}, "Bi3": {"Vzz_1e21_V_per_m2": -39.9, "asymmetry": 0.05, "Vzz_axis": "towards a neighbouring S", "isotope": "209Bi", "quadrupole_coupling_size_MHz": 407, "highest_NQR_line_MHz": 67.8}, "Bi4": {"Vzz_1e21_V_per_m2": 2.01, "asymmetry": 0.61, "Vzz_axis": "at 46° to its shortest bond (to S)", "isotope": "209Bi", "quadrupole_coupling_size_MHz": 20.6, "highest_NQR_line_MHz": 3.32}, "S1": {"Vzz_1e21_V_per_m2": 2.0, "asymmetry": 0.23, "isotope": "33S", "quadrupole_coupling_size_MHz": 3.36, "highest_NQR_line_MHz": 1.69}, "S2": {"Vzz_1e21_V_per_m2": 6.97, "asymmetry": 0.81, "isotope": "33S", "quadrupole_coupling_size_MHz": 11.7, "highest_NQR_line_MHz": 6.46}, "S3": {"Vzz_1e21_V_per_m2": -9.7, "asymmetry": 0.07, "isotope": "33S", "quadrupole_coupling_size_MHz": 16.3, "highest_NQR_line_MHz": 8.14}, "S4": {"Vzz_1e21_V_per_m2": -0.77, "asymmetry": 0.39, "isotope": "33S", "quadrupole_coupling_size_MHz": 1.29, "highest_NQR_line_MHz": 0.659}, "S5": {"Vzz_1e21_V_per_m2": 7.76, "asymmetry": 0.05, "isotope": "33S", "quadrupole_coupling_size_MHz": 13.0, "highest_NQR_line_MHz": 6.51}, "S6": {"Vzz_1e21_V_per_m2": -2.53, "asymmetry": 0.71, "isotope": "33S", "quadrupole_coupling_size_MHz": 4.25, "highest_NQR_line_MHz": 2.3}}}, "ground_state": {"method": "r²SCAN", "program": "dft", "energy_above_hull_meV_per_atom": 1, "magnetic_order": "none"}, "notes_on_the_results": {"notes": ["By Löwdin's projections, Bi1's p orbital along the axis of Vzz holds 0.70 electrons, and the two across it 0.72 each on average; Bi2's p orbital along the axis of Vzz holds 0.73 electrons, and the two across it 0.72 each on average; Bi3's p orbital along the axis of Vzz holds 0.79 electrons, and the two across it 0.70 each on average. These counts move charge from anions to cations, so they compare only between sites with like neighbours, and to about 0.03 electron. In our tests an imbalance of under 0.2 electron followed the gradient poorly.", "Where the asymmetry is near 1, Vzz's sign and axis say little."]}, "run_times": {"this_property": ["r²SCAN single point with electric field gradients (22 atoms, 90 k-points, 800 eV cutoff): 34 s on 16 vCPUs (Intel Xeon).", "r²SCAN single point (22 atoms, 90 k-points): 29 s on 16 vCPUs (Intel Xeon).", "Together these used 17 vCPU-minutes."]}}